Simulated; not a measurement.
{"formula": "FeRh4ZnGa2", "space_group": "P4/mmm", "property": "Bader charges", "method": {"name": "r²SCAN, with Bader's analysis of the density", "program": "our DFT code", "known_error": "In our tests on over 100 crystals, our DFT code's and VASP's mean charges of an element differed by 0.01 e in the median, and by about 0.3 e at most, in perchlorates, where our DFT code's match a calculation with all the electrons."}, "notes": ["A Bader charge is not an oxidation state: in a salt it's usually smaller, and in an alloy it also counts how the atoms share the space.", "Our own script averages the atoms' charges, and gives any maximum of the density on a bond between two like atoms of a non-metal or metalloid to those atoms.", "Electrons between the atoms, as in an electride, count as an atom's unless the density has a maximum there.", "The remaining notes are on the crystal's structure and ground state.", "r²SCAN can give a metal moments that are too large, or that the real one lacks, and can choose the wrong order."], "structure": {"cell": {"a": 4.227, "c": 5.98}, "sites": [["Fe", "1a", 0, 0, 0], ["Rh", "4i", 0, 0.5, 0.2484], ["Zn", "1d", 0.5, 0.5, 0.5], ["Ga", "1b", 0, 0, 0.5], ["Ga", "1c", 0.5, 0.5, 0]], "relaxed_in": "r²SCAN", "starting_structure": "a calculated one from the Open Quantum Materials Database"}, "values": {"mean_charges_e": {"Fe": 0.77, "Rh": -0.62, "Zn": 0.51, "Ga": 0.6}, "mean_basin_volumes_Å3": {"Fe": 9.9, "Rh": 16.2, "Zn": 10.2, "Ga": 10.9}}, "ground_state": {"method": "r²SCAN", "program": "our DFT code", "energy_above_hull_meV_per_atom": 0, "magnetic_order": "ferromagnetic"}, "run_times": {"this_property": ["Our DFT code, r²SCAN single point with Bader charges (8 atoms, 810 k-points, spin-polarised): 70 s on 4 vCPUs (AMD EPYC)."]}}